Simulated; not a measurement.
{"formula": "BaSi(PO4)2", "space_group": "C2/m", "property": "point defect", "of": {"defect": "Nb on Si's site"}, "method": {"name": "r²SCAN supercell at one k-point, searched from several starting structures in PBEsol, relaxed in VASP, given its energies by single points in our DFT code, corrected for its size, and set against HSE06's band edges", "program": "VASP 6.6.1 for the supercells' structures, with our DFT code for their energies, our DFT code for the band edges and the permittivity, and pydefect 0.10.1 for the correction", "known_error": "Twenty donors' levels were 0.15 eV from measured ones on average, but the seven deeper than 0.1 eV were 0.4 off and the worst 1.4; formation energies were 0.5 eV off for Schottky and Frenkel pairs, nearly all in halides, and a like calculation of neutral oxygen vacancies was 0.8 eV off. All those tests but the oxygen vacancies' had VASP's energies for the supercells, and not our DFT code's. The cells weren't relaxed again in our DFT code, which would usually change the energies only slightly. A capture's relaxation and emission peak are more sensitive to that."}, "notes": ["Charges from +1 to −3 were calculated, in a supercell of 96 atoms whose images lie 10.5 Å apart. There, at one mean-value k-point, away from Γ, VASP relaxed 24 defect structures with PBEsol, and then, with r²SCAN, the best at each charge that the defect held. A relaxation stops, often at its first step in the second functional, once it is predicted to gain under 4 meV more in the first or 8 meV in the second, and that gain is counted. One that runs out of steps may have up to 50 meV left. The size correction (after Kumagai and Oba) uses a static permittivity of 7.1 to 9.3 by axis.", "The remaining notes are on the crystal's structure and ground state.", "The gap in r²SCAN is typically 20 to 30% too narrow, by our tests."], "caution": "Some of these results are doubtful; see the notes after them.", "values": {"host_band_gap_eV": 7.39, "stable_charges": [1, 0, -1, -2, -3], "transition_levels": [{"charges": "+1/0", "above_valence_band_eV": 3.66, "below_conduction_band_eV": 3.74}, {"charges": "0/-1", "above_valence_band_eV": 5.38, "below_conduction_band_eV": 2.02}, {"charges": "-1/-2", "above_valence_band_eV": 6.2, "below_conduction_band_eV": 1.19}, {"charges": "-2/-3", "above_valence_band_eV": 6.88, "below_conduction_band_eV": 0.52}], "formation_energy_with_fermi_level_at_valence_band_top_eV": {"+1": -2.68, "0": 0.98, "-1": 6.36, "-2": 12.56, "-3": 19.43}, "formation_energy_with_fermi_level_in_mid_gap_eV": 0.98, "growth_for_these_energies": {"favours_the_defect": "most", "chemical_potentials_from_elements_at_0_K_eV": {"Nb": -2.29, "Si": -2.44}, "in_equilibrium_with": ["solid SiO₂ from the Materials Project", "solid Ba₂P₂O₇ from the Materials Project", "solid NbP₂ from the Materials Project", "solid NbO(PO₄) from the Materials Project"]}, "unpaired_electrons": {"+1": 0, "0": 1, "-1": 2, "-2": 1, "-3": null}, "capture_of_a_carrier": {"charge_before": 1, "captures": "electron", "zero_phonon_line_eV": 3.74, "relaxation_energy_eV": null, "mean_phonon_energy_meV": null, "huang_rhys_factor": null, "classical_barrier_to_nonradiative_capture_eV": null, "emission_peak_if_radiative_eV": null, "emission_width_at_300_K_eV": null}}, "structure": {"cell": {"a": 7.902, "b": 4.974, "c": 7.658, "beta": 94.73}, "sites": [["Ba", "2a", 0, 0, 0], ["Si", "2c", 0, 0, 0.5], ["P", "4i", 0.3658, 0, 0.6909], ["O", "4i", 0.2171, 0, 0.5524], ["O", "4i", 0.3203, 0, 0.8793], ["O", "8j", 0.0233, 0.2478, 0.3348]], "relaxed_in": "r²SCAN", "starting_structure": "a calculated one from the Open Quantum Materials Database"}, "ground_state": {"method": "r²SCAN", "program": "our DFT code", "energy_above_hull_meV_per_atom": 0, "magnetic_order": "none"}, "notes_on_the_results": {"notes": ["Aligned by the mean electrostatic potential, HSE06's valence-band top lies 0.87 eV below r²SCAN's, and its conduction-band bottom 0.32 eV above r²SCAN's, whose gap is 6.20 eV with the supercell's settings. Unless it is said below, a deep level stays put while those edges move, so its depth changes by that edge's shift.", "The formation energies and levels are from single points in our DFT code with r²SCAN, at the same k-point, on the structures that VASP relaxed: the perfect cell's and the defect's at charges of +1, 0, −1, −2 and −3. The elements' energies are our DFT code's too, as the chemical potentials are. The structures, the spins, the orbitals that decide which states count and the relaxation that follows a capture are VASP's. So are r²SCAN's own gap and band edges above.", "At a charge of +1, it has 6 O at 1.92 to 2.00 Å, where Si had 6 O at 1.73 to 1.79 Å. At a charge of 0, with one unpaired electron and 90% of the atoms' spin on one Nb, it has 6 O at 1.94 to 2.07 Å, where Si had 6 O at 1.73 to 1.79 Å. At a charge of −1, with two unpaired electrons and 94% of the atoms' spin on one Nb, it has 6 O at 2.02 to 2.16 Å, where Si had 6 O at 1.73 to 1.79 Å. At a charge of −2, with one unpaired electron and 89% of the atoms' spin on one Nb, it has 5 O at 1.90 to 2.14 Å, where Si had 6 O at 1.73 to 1.79 Å (of which 1 O is now 2.41 Å away), and lies 0.6 Å off the site, and one O atom has moved 1.3 Å off its site. At a charge of −3, it has 5 O at 1.92 to 2.20 Å, where Si had 6 O at 1.73 to 1.79 Å (of which 1 O is now 2.59 Å away), and lies 0.7 Å off the site, and one O atom has moved 1.5 Å off its site.", "At a charge of +1 the defect can capture an electron from the conduction-band bottom, which frees 3.74 eV. The energy that the atoms then give to phonons is too sensitive to the small forces that were left on the initial structure, so it isn't given, and nor is what follows from it. Any error in HSE06's gap passes into these energies. Transitions within Nb's own d or f shells weren't calculated.", "Where Nb has a partly filled d or f shell, its levels are less sure, since r²SCAN misplaces such a shell. The spin isn't settled, since with two unpaired electrons the charge of −3 lies only about 0.06 eV higher than with none.", "O₂ is taken as no richer than at 1000 K and 1 bar, and all else is at 0 K. With the Fermi level less than 2.68 eV above the valence-band top, or less than 1.11 eV below the conduction-band bottom, its energy is below zero, so it would form until it had pushed the Fermi level back.", "The size correction reaches 2.1 eV, so the energy at a charge of −3 is less sure. Each charge's spin was chosen at a k-point that splits degenerate levels, and in PBEsol unless another came close there, so a higher one may be the true one. Only the nearest neighbours are listed, so longer bonds may be left out. HSE06 often makes so wide a gap too narrow, by a few tenths of an eV or, in the widest, by over 2 eV, so levels may lie further from one edge or both than is given, and one just inside the true gap may be missed. The edges' error also passes into the formation energies of charged states, and of those with a shallow or localised carrier."]}, "run_times": {"this_property": ["Our DFT code, r²SCAN single point, 7 runs: from 7 s (12 atoms, 64 k-points) to 2.6 min (96 atoms, 1 k-point, spin-polarised) on 4 vCPUs, summing to 10 min.", "Our DFT code, HSE06 single point with band energies (12 atoms, 36 k-points, bands at 2 k-points): 30 s on 16 vCPUs (AMD EPYC).", "Our DFT code, r²SCAN single point with band energies (12 atoms, 147 k-points, bands at 4 k-points): 12 s on 4 vCPUs (AMD EPYC).", "Our DFT code, r²SCAN DFPT Γ-point phonons, permittivity and Born charges with their ground state (12 atoms, 64 k-points, further k-points of its own for the field's response): 18 s on 16 vCPUs (AMD EPYC).", "pydefect, finite-size charge corrections, 27 runs: 2 to 4 s each on 4 vCPUs (AMD EPYC), summing to 70 s.", "Its runs, timed or not, include those on the perfect crystal, and any on an element, but not those behind its hull of competing phases."]}}